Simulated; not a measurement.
{"formula": "Ca2ZnO3", "space_group": "Cmc2_1", "property": "point defect", "of": {"defect": "interstitial H"}, "method": {"name": "DD-RSH-CAM supercell at one k-point, with the atoms held where r²SCAN left them after a search in PBEsol, and corrected for its size", "program": "VASP 6.6.1, with our DFT code for the band gap and the permittivities, and pydefect 0.10.1 for the correction", "known_error": "Hydrogen's levels were 0.13 eV from measured ones on average in eight semiconductors, though in wide gaps it came out deep where a shallow state is also seen."}, "notes": ["Charges from +1 to −1 were calculated, in a supercell of 72 atoms whose images lie 9.7 Å apart. There, at one mean-value k-point, away from Γ, VASP relaxed twelve defect structures with PBEsol, and then, with r²SCAN, the best at each charge that the defect held. A relaxation stops, often at its first step in the second functional, once it is predicted to gain under 4 meV more in the first or 8 meV in the second, and that gain is counted. One that runs out of steps may have up to 50 meV left. The size correction (after Kumagai and Oba) uses a static permittivity of 7.1 to 13.7 by axis.", "Only its likeliest places were calculated, so a lower one may have been missed. Only the nearest neighbours are listed, so longer bonds may be left out.", "In our tests on nine oxides of Zn, Cd or main-group metals, DD-RSH-CAM's gap was always wider than the measured one, by 0.7 eV on average. So this gap may be too wide, and levels may lie nearer one edge or both than is given.", "The remaining notes are on the crystal's structure and ground state.", "The gap in r²SCAN is typically 20 to 30% too narrow, by our tests."], "caution": "Some of these results are doubtful; see the notes after them.", "values": {"host_band_gap_eV": 5.8, "stable_charges": [1, -1], "transition_levels": [{"charges": "+1/-1", "above_valence_band_eV": 4.7, "below_conduction_band_eV": 1.1}]}, "structure": {"cell": {"a": 11.246, "b": 6.483, "c": 4.83}, "sites": [["Ca", "8b", 0.1601, 0.1772, 0], ["Zn", "4a", 0, 0.3382, 0.4701], ["O", "4a", 0, 0.3683, 0.051], ["O", "8b", 0.1536, 0.1766, 0.5095]], "relaxed_in": "r²SCAN", "starting_structure": "a calculated one from the Alexandria database"}, "ground_state": {"method": "r²SCAN", "program": "our DFT code", "energy_above_hull_meV_per_atom": 100, "magnetic_order": "none"}, "notes_on_the_results": {"notes": ["VASP then ran DD-RSH-CAM on three of the defect's structures and on the perfect cell, with the atoms held. Those are the states that were stable in r²SCAN or might become so, and the hybrid hasn't tested any other charge. The valence-band top is the perfect cell's highest level, moved by r²SCAN's step from its k-point to the true top, and the gap of 5.8 eV is DD-RSH-CAM's by our DFT code. DD-RSH-CAM's share of exact exchange falls from 100% at short range to 29% at long range, which is the inverse of the crystal's electronic permittivity, and is half way between at 0.4 Å.", "As the Fermi level rises through the gap, the defect's charge goes from +1 to −1. (+1/−1) lies 4.70 eV above the valence-band top and 1.10 eV below the conduction-band bottom. It takes more than one electron at once (negative U), and there the charge 0 lies 1.03 eV higher by a hydrogen-like estimate.", "Counting from the valence-band top, the study from r²SCAN's energies, in HSE06's gap of 4.1 eV, has (+1/−1) at 3.27 eV. That puts (+1/−1) 0.80 eV below HSE06's conduction-band bottom.", "At a charge of +1, it has 1 O at 1.01 Å. At a charge of −1, it has 4 Ca at 2.31 to 2.38 Å, 2 Zn at 2.41 to 2.46 Å and 6 O at 2.53 to 2.82 Å.", "Another form of this crystal is 2 meV per atom lower, so this one may be unstable to a distortion that this supercell can't hold."]}, "run_times": {"this_property": ["Our DFT code, r²SCAN DFPT permittivity and Born charges with their ground state (12 atoms, 48 k-points, further k-points of its own for the field's response): 13 s on 16 vCPUs (AMD EPYC).", "Our DFT code, RPA@r²SCAN dielectric matrix at one q-point with its ground state (12 atoms, 4 k-points, 735 empty bands, 150 eV screening cutoff): 11 s on 16 vCPUs (AMD EPYC).", "Our DFT code, DD-RSH-CAM single point (12 atoms, 48 k-points): 52 s on 16 vCPUs (AMD EPYC).", "Our DFT code, DD-RSH-CAM's screened stand-in single point with band energies (12 atoms, 48 k-points, bands at 1 k-point): 60 s on 16 vCPUs (AMD EPYC).", "Our DFT code, r²SCAN single point (12 atoms, 48 k-points): 9 s on 4 vCPUs (AMD EPYC).", "Our DFT code, HSE06 single point with band energies (12 atoms, 48 k-points, bands at 1 k-point): 50 s on 16 vCPUs (AMD EPYC).", "Our DFT code, r²SCAN single point with band energies (12 atoms, 150 k-points, bands at 4 k-points): 14 s on 4 vCPUs (AMD EPYC).", "Our DFT code, r²SCAN DFPT Γ-point phonons, permittivity and Born charges with their ground state (12 atoms, 48 k-points, further k-points of its own for the field's response): 32 s on 16 vCPUs (AMD EPYC).", "pydefect, finite-size charge corrections, 14 runs: 2 to 3 s each on 4 vCPUs (AMD EPYC), summing to 34 s.", "Its runs, timed or not, include those on the perfect crystal, and the semilocal search for the defect's structures."]}}